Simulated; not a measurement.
{"formula": "HfB12", "space_group": "Fm-3m", "property": "vacancy", "of": {"defect": "B vacancy", "charge": 0}, "method": {"name": "r²SCAN supercell, relaxed in a fixed cell", "program": "dft", "known_error": "In 25 pure metals the vacancy's energy was 0.3 eV from the measured one on average and up to 1.1 eV off; no alloy or metallic compound was checked, and of magnetic compounds only two oxides, whose O vacancies were 0.3 and 0.9 eV too high."}, "notes": ["It is in a supercell of 104 atoms that repeats every 10.4 Å.", "Its cell was run without spin, so no moment was looked for.", "The values leave out spin–orbit coupling."], "caution": "Some of these results are doubtful; see the notes after them.", "values": {"formation_energy_with_its_atom_put_in_its_element_eV": 2.76, "the_same_with_no_atom_moved_eV": 3.58, "element_as": "α-rhombohedral B (space group R-3m)", "change_of_net_moment_muB": null}, "structure": {"cell": {"a": 7.373}, "sites": [["Hf", "4a", 0, 0, 0], ["B", "48i", 0.5, 0.1698, 0.1698]], "relaxed_in": "r²SCAN", "starting_structure": "a calculated one from the Materials Project"}, "ground_state": {"method": "r²SCAN", "program": "dft", "energy_above_hull_meV_per_atom": 52, "magnetic_order": "none"}, "notes_on_the_results": {"notes": ["The energy with no atom moved is rough, since it adds the gain by relaxing as found on the relaxation's coarser k-points.", "Relaxing moves the nearest atoms: 5 B by between 0.21 Å inwards and 0.04 Å outwards. The distances that shorten by 0.4 Å or more, to under 3.6 Å, are 2 B–B from 2.50 to 1.99 Å, 2 B–B from 3.07 to 2.65 Å and 4 B–B from 3.87 to 3.46 Å.", "The final run's finer k-points raised the vacancy's energy by 0.30 eV, which is included. The vacancy is set against the supercell relaxed without it, which lies 0.02 eV above the undistorted crystal. A learned potential (PET-OMat) gave DFT its first guess, and found no other low minimum by pushing the atoms around this vacancy.", "The crystal lies above a mixture that has elemental B, so B's chemical potential in it may be above the element's, which would raise the energy by as much."]}, "run_times": {"this_property": ["The learned potential PET-OMat, relaxations of a supercell with a vacancy (103 atoms, 1 defect position): 38 s on 16 vCPUs (Intel Xeon).", "r²SCAN relaxation in a fixed cell, 2 runs (3×3×3 k-mesh): 54 s (104 atoms, 6 steps) and 67 s (103 atoms, 8 steps) on 16 vCPUs (AMD EPYC).", "r²SCAN single point, 2 runs (13 atoms): 5 s (6×6×6 k-mesh) and 10 s (12×12×12 k-mesh) on 4 vCPUs (AMD EPYC).", "r²SCAN single point, 3 runs: from 78 s (103 atoms, 3×3×3 k-mesh) to 2.6 min (103 atoms, 6×6×6 k-mesh) on 16 vCPUs, summing to 6.3 min.", "Together these used 2.4 vCPU-hours.", "Its runs, timed or not, include those on the perfect crystal, but not any shared ones behind its element's energy."]}}